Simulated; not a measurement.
{"formula": "Sc2ZnS", "space_group": "Cmcm", "property": "relaxed structure and formation energy", "method": {"name": "r²SCAN", "program": "dft", "known_error": "On compounds other than oxides and halides in our tests, it missed measured formation enthalpies by 0.06 eV per atom and volumes by 1.6% on average. Its competing phases and elements may have used one too. Put on one zero, their energies agreed within 0.13 meV per atom in nine of ten, but about one magnetic run in fifty ended in another state."}, "notes": ["A learned potential took the relaxation's first steps, and DFT finished it. No distortion of lower symmetry was looked for, except any that an order of spins or orbitals brings, so the crystal may be unstable against one.", "The hull is built from a list of measured and predicted phases of these elements, in the same method. Most of those were relaxed by a learned potential and then loosely by DFT, which in a few left the potential's cell as it was.", "In our tests the cohesive energies of 22 transition metals missed by 0.4 eV per atom on average, and a compound carries its elements' errors in proportion.", "The states at the Fermi level are averaged over about 0.1 eV.", "A label such as Sc1 counts that element's sites, in the structure's order.", "The formation energy is relative to hcp Sc (ferromagnetic in r²SCAN, unlike the real metal; the moments lower that metal by about 40 meV per Sc atom), hcp Zn and orthorhombic S₈.", "Our list of phases has no other structure of this formula, so none was compared."], "structure": {"cell": {"a": 3.701, "b": 20.879, "c": 3.826}, "sites": [["Sc", "4c", 0, 0.072, 0.25], ["Sc", "4c", 0, 0.3164, 0.25], ["Zn", "4c", 0, 0.4596, 0.25], ["S", "4c", 0, 0.1929, 0.25]], "relaxed_in": "r²SCAN", "before_relaxation": {"source": "a calculated one from the Alexandria database", "space_group": "Cmcm", "cell": {"a": 3.656, "b": 20.983, "c": 3.895}, "sites": [["Sc", "4c", 0, 0.073, 0.25], ["Sc", "4c", 0, 0.3155, 0.25], ["Zn", "4c", 0, 0.4598, 0.25], ["S", "4c", 0, 0.1931, 0.25]]}}, "values": {"formation_energy_eV_per_atom": -1.244, "energy_above_hull_meV_per_atom": 21, "cohesive_energy_eV_per_atom": 4.36, "band_gap_eV": 0.0, "states_at_fermi_level_per_eV_per_atom": 0.58, "unenhanced_sommerfeld_coefficient_mJ_per_K2_per_mol_of_atoms": 1.38, "density_g_per_cm3": 4.21, "volume_Å3_per_atom": 18.48, "magnetic_order": "none", "dimensions_of_bonding": 3, "is_polar": false, "nearest_neighbours_Å": {"Sc–S": 2.52, "Zn–Zn": 2.55}, "neighbours": {"Sc1": "1 S at 2.52 Å, 6 Zn (4 at 2.74 and 2 at 2.99 Å) and 6 Sc (4 at 3.54 and 2 at 3.56 Å)", "Sc2": "5 S (1 at 2.58 and 4 at 2.67 Å), 1 Zn at 2.99 Å and 4 Sc at 3.54 Å", "Zn": "2 Zn at 2.55 Å and 7 Sc (4 at 2.74 and 3 at 2.99 Å)", "S": "6 Sc (1 at 2.52, 1 at 2.58 and 4 at 2.67 Å) [SSc₆ octahedron, angles 86 to 94°]"}, "lowest_mixture_of_other_formulas": [{"formula": "ScS", "space_group": "P6_3/mmc", "share_of_atoms": 0.5, "formation_energy_eV_per_atom": -2.123, "structure_is_by_analogy": true}, {"formula": "ScZn", "space_group": "Pm-3m", "share_of_atoms": 0.5, "formation_energy_eV_per_atom": -0.407, "structure_is_from": "the Materials Project"}], "energy_above_that_mixture_meV_per_atom": 21}, "notes_on_the_results": {"notes": ["Through its 1 S, Sc1 shares corners with 5 Sc (Sc–S–Sc 86 to 180°). Through its 5 S, Sc2 shares edges with 8 Sc, and corners with 9 Sc (Sc–S–Sc 86 to 180°). That count leaves out Zn.", "The relaxed crystal is itself among the listed phases, one from Alexandria.", "No lower state came from starting with parallel or opposed spins."]}, "run_times": {"relaxation_and_ground_state": ["The learned potential PET-MAD, first guess at the structure, which DFT may not use (8 atoms): 12 s on 4 vCPUs (Intel Xeon).", "r²SCAN single point, 11 runs: from 6 s (8 atoms, 240 k-points, light settings) to 57 s (16 atoms, 120 k-points, spin-polarised, light settings) on 4 vCPUs, summing to 4.2 min.", "r²SCAN relaxation, 2 runs (8 atoms): 4 s (240 k-points, 5 steps) and 8 s (640 k-points, 4 steps) on 16 vCPUs (AMD EPYC).", "r²SCAN single point with band energies (8 atoms, 432 k-points, bands at 280 k-points): 20 s on 4 vCPUs (Intel Xeon 6975P-C).", "Together these used 22 vCPU-minutes."]}}